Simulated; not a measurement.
{"formula": "W3Mn3C", "space_group": "Fd-3m", "property": "Raman spectrum", "method": {"name": "harmonic modes at Γ, from force constants by displacements in r²SCAN", "program": "The DFT code, with our own scripts for the modes and their symmetries", "known_error": "In our tests on 8 metals, half of 23 measured Raman lines were met within 2.1%, but three were 13 to 15% off."}, "notes": ["The lines' areas aren't calculated.", "Scattering by magnons is left out.", "The k-points can move a metal's low modes far: in our tests a denser mesh raised one by half in one metal, and made a large imaginary one real in another.", "The values leave out spin–orbit coupling.", "The remaining notes are on the crystal's structure and ground state.", "r²SCAN can give a metal moments that are too large, or that the real one lacks, and can choose the wrong order."], "caution": "Some of these results are doubtful; see the notes after them.", "values": {"lines_allowed_by_symmetry": 9, "strongest_line_cm-1": null, "strongest_line_percent_of_area": null, "strongest_line_efficiency_1e-9_per_cm_per_sr": null, "total_efficiency_1e-9_per_cm_per_sr": null, "lines": [{"frequency_cm-1": 114, "symmetry": "T2g", "kinetic_energy_and_motion": "W 88%"}, {"frequency_cm-1": 118, "symmetry": "T2g", "kinetic_energy_and_motion": "W 100%"}, {"frequency_cm-1": 122, "symmetry": "Eg", "kinetic_energy_and_motion": "W 98%"}, {"frequency_cm-1": 146, "symmetry": "A1g", "kinetic_energy_and_motion": "W 100%"}, {"frequency_cm-1": 200, "symmetry": "T2g", "kinetic_energy_and_motion": "W 99%"}, {"frequency_cm-1": 221, "symmetry": "T2g", "kinetic_energy_and_motion": "Mn 91%"}, {"frequency_cm-1": 247, "symmetry": "Eg", "kinetic_energy_and_motion": "Mn 98%"}, {"frequency_cm-1": 270, "symmetry": "T2g", "kinetic_energy_and_motion": "Mn 97%"}, {"frequency_cm-1": 288, "symmetry": "A1g", "kinetic_energy_and_motion": "Mn 100%"}], "optical_modes_by_where_symmetry_allows_them": {"Raman": "2A1g + 2Eg + 5T2g", "infrared": "8T1u", "neither Raman nor infrared": "4A2u + 4Eu + 3T1g + 5T2u"}}, "structure": {"origin_choice": 2, "cell": {"a": 11.264}, "sites": [["W", "48f", 0.4353, 0.125, 0.125], ["Mn", "16c", 0, 0, 0], ["Mn", "32e", 0.2079, 0.2079, 0.2079], ["C", "16d", 0.5, 0.5, 0.5]], "relaxed_in": "r²SCAN", "starting_structure": "a calculated one from the Materials Project"}, "ground_state": {"method": "r²SCAN", "program": "dft", "energy_above_hull_meV_per_atom": 68, "magnetic_order": "ferrimagnetic"}, "notes_on_the_results": {"notes": ["In r²SCAN the crystal has no gap, so any laser would be in resonance.", "A separate calculation of its harmonic spectrum, by frozen waves, found no imaginary mode at its own wavevectors."]}, "run_times": {"this_property": ["r²SCAN finite-difference Γ-point phonons with their ground state (28 atoms, 7×7×7 k-mesh, spin-polarised): 49 min on 16 vCPUs (Intel Xeon)."]}}